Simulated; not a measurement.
{"formula": "Ta2O5", "space_group": "C2/m", "property": "Bader charges", "method": {"name": "r²SCAN+rVV10, with Bader's analysis of the density", "program": "our DFT code", "known_error": "In our tests on over 100 crystals, our DFT code's and VASP's mean charges of an element differed by 0.01 e in the median, and by about 0.3 e at most, in perchlorates, where our DFT code's match a calculation with all the electrons."}, "notes": ["Sites are numbered by element in the order of the structure's list, and are given only where an element's atoms differ by 0.05 e or more.", "A Bader charge is not an oxidation state: in a salt it's usually smaller, and in an alloy it also counts how the atoms share the space.", "Our own script averages the atoms' charges, and gives any maximum of the density on a bond between two like atoms of a non-metal or metalloid to those atoms.", "The values leave out spin–orbit coupling.", "The remaining notes are on the crystal's structure and ground state.", "The gap in r²SCAN+rVV10 is typically 20 to 30% too narrow, by our tests."], "caution": "The crystal's structure or ground state is in some doubt; see the notes after the results.", "structure": {"cell": {"a": 38.951, "b": 3.83, "c": 3.868, "beta": 90.11}, "sites": [["Ta", "4i", 0.0487, 0, 0.0242], ["Ta", "4i", 0.2847, 0, 0.0279], ["Ta", "4i", 0.382, 0, 0.0299], ["O", "2a", 0, 0, 0], ["O", "4i", 0.0499, 0, 0.5059], ["O", "4i", 0.1049, 0, 0.9948], ["O", "4i", 0.2284, 0, 0.9971], ["O", "4i", 0.2834, 0, 0.51], ["O", "4i", 0.3333, 0, 0.0074], ["O", "4i", 0.3832, 0, 0.5119], ["O", "4i", 0.4383, 0, 0.0009]], "relaxed_in": "r²SCAN+rVV10", "starting_structure": "a calculated one from the Materials Project"}, "values": {"mean_charges_e": {"Ta": 3.07, "O": -1.23}, "charges_of_unlike_sites_e": {"O1": -1.2, "O2": -1.19, "O3": -1.27, "O4": -1.27, "O5": -1.19, "O6": -1.2, "O7": -1.19, "O8": -1.27}, "mean_basin_volumes_Å3": {"Ta": 9.3, "O": 15.1}}, "ground_state": {"method": "r²SCAN+rVV10", "program": "our DFT code", "energy_above_hull_meV_per_atom": 34, "magnetic_order": "none"}, "notes_on_the_results": {"notes": ["The basins leave out 2% of the cell, where the density is under 0.001 electrons per bohr³.", "The remaining notes are on the crystal's structure and ground state.", "The crystal's relaxation began in space group C2 with 21 atoms in the primitive cell, and ended within 0.03 Å of the higher symmetry of space group C2/m.", "The crystal's strongest bonds, judged by their lengths, formed layers before its relaxation, and now form a three-dimensional network.", "The crystal lies 34 meV per atom above another structure of this formula, one built by analogy with a form of Nb₂O₅, in space group C2/c."]}, "run_times": {"this_property": ["Our DFT code, r²SCAN+rVV10 single point with Bader charges (21 atoms, 160 k-points): 23 s on 16 vCPUs (AMD EPYC)."]}}